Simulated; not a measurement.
{"formula": "V3W2Mo3", "space_group": "Immm", "property": "optical response and colour of a metal", "method": {"name": "r²SCAN", "program": "dft", "known_error": "In our tests on 21 metals, its reflectance near 633 nm missed the measured one by 4 percentage points in the median, but by 19 to 28 in copper, TiN and AuAl₂, and in an earlier test by 38 in VN."}, "notes": ["The spectrum is that of independent particles, without local fields or spin–orbit coupling. The free electrons' damping isn't calculated, but taken as 0.1 eV. The transitions between bands are smeared by 0.1 eV, and their lifetimes, which would smooth peaks and dips, are left out.", "A reflectance is a flat surface's at normal incidence, and the colour is that of its mirror reflection in daylight. They and ε are means over polarisations. The film is free-standing and has that mean ε, and the sunlight is AM1.5G. The sphere is far smaller than the wavelength, and a value for a range is a mean over photon energy. The dip is the lowest clear local minimum from 390 to 750 nm, and its place is only rough.", "The lowest plasmon is taken as the first energy at which ε₁ rises through zero with an ε₂ under 2, or under 5 if that zero is sharp. The strongest peak of energy loss can lie far higher. Over 8 eV ε₁ often grazes zero, so the plasmon can be many eV wide, and another zero could have counted. Its energy hasn't been tested against measurement."], "caution": "The crystal's structure or ground state is in some doubt; see the notes after the results.", "structure": {"cell": {"a": 4.347, "b": 4.398, "c": 12.354}, "sites": [["V", "2a", 0, 0, 0], ["V", "4j", 0.5, 0, 0.3778], ["W", "4i", 0, 0, 0.2485], ["Mo", "2c", 0.5, 0.5, 0], ["Mo", "4j", 0.5, 0, 0.1247]], "relaxed_in": "r²SCAN", "starting_structure": "a calculated one from the Alexandria database"}, "values": {"unscreened_plasma_energy_of_free_electrons_eV": 6.27, "least_unscreened_plasma_energy_over_polarisations_eV": 5.31, "polarisation_of_plasmon_and_onset": "along b", "lowest_plasmon_eV": 15.75, "interband_onset_eV": null, "reflectance_percent": {"450 nm": 56, "550 nm": 58, "633 nm": 59, "650 nm": 60}, "permittivity_at_633_nm": {"ε1": -0.99, "ε2": 28}, "dip_in_reflectance": {"wavelength_nm": 400, "reflectance_percent": 53}, "interband_ε2": {"0.5 eV": 93, "0.75 eV": 52, "1 eV": 42, "1.25 eV": 39, "1.5 eV": 33, "2 eV": 27, "3 eV": 21, "5 eV": 17}, "plasmonic_quality_−ε1/ε2_at_633_nm": 0.04, "colour_CIELAB": {"L*": 81, "a*": 0, "b*": 2, "C*": 2}, "sunlight_absorbed_by_an_opaque_piece_percent": 35, "daylight_through_a_10_nm_film_percent": 16, "width_of_hyperbolic_range_eV": 0.0, "absorption_of_a_small_sphere_in_water_um2_per_um3": {"400 to 700 nm": 10, "700 to 1350 nm": 3.8}, "mean_interband_ε2_from_800_to_2500_nm": 48}, "ground_state": {"method": "r²SCAN", "program": "dft", "energy_above_hull_meV_per_atom": 18, "magnetic_order": "none"}, "notes_on_the_results": {"notes": ["The free electrons' plasma energy is 6.27 eV (6.5 along a, 6.9 along b and 5.3 along c). The plasmon is given for light polarised along b, where the crystal conducts best. That polarisation's ε₁ first rises through zero at 1.92 eV, but with an ε₂ of 27 that is too damped to count as a plasmon. The lowest zero that is sharp, or has little loss, is the plasmon at 15.75 eV.", "For light polarised along b, the ε₂ of the transitions between bands is already over 1 at 0.3 eV, the lowest energy that is looked at, so no onset is given. A clear window, in which it stays under 1 just above the plasmon, is looked for only where the plasmon lies under 5 eV.", "At 633 nm, by axis, ε is −0.33 + 29i along a, 0.32 + 26i along b and −3.0 + 27i along c. Depending on the polarisation, it reflects 60% along a, 58% along b and 60% along c, a contrast of 2 points.", "The absorption of a small sphere of it in water has no strong, clear peak between 0.5 and 5 eV, but rises to 27 μm² per μm³ by 5 eV. The sphere's plasmon needs ε₁ near −3.5 and a small ε₂.", "From 1.93 eV to 2.64 eV, ε₁ is negative for one polarisation and positive for another, and that is the widest of several such stretches. But to count as hyperbolic it has to be larger in size than ε₂ in both, and no such range is 0.05 eV wide. Within that stretch it comes nearest at 2.11 eV, where ε is 0.26 + 29i along a, 1.1 + 26i along b and −1.2 + 26i along c.", "The remaining notes are on the crystal's structure and ground state.", "Another structure of this formula, one from Alexandria in space group Immm too but with its atoms arranged differently, lies 12 meV per atom below the crystal."]}, "run_times": {"this_property": ["r²SCAN single point with independent-particle optics (8 atoms, 480 k-points, 240-point k-mesh for the optics, 133 bands, k·p interpolation between the k-points): 70 s on 4 vCPUs (AMD EPYC)."]}}